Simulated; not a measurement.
{"material": "amorphous Sn₅₉In₄₁ oxide", "family": "amorphous oxide semiconductors", "design": {"base": "Sn", "second": "In", "second_percent": 41, "third": null, "third_percent": 0, "fourth": null, "fourth_percent": 0}, "nominal_atomic_percent": {"In": 14.67, "O": 64.22, "Sn": 21.11}, "method": "One cell of this glass, which learned potentials quenched from the melt and DFT then relaxed. One cell's values scatter about the glass's. Springs kept the hot anions from pairing. So fast a quench leaves more disorder than a real glass has, and the composition may really crystallise or unmix. VASP then calculated the cells in r²SCAN+rVV10 at one k-point, without spin. A cell counts as relaxed if no force is over 0.15 eV/Å. A learned potential proposes how the ions follow a strain or a field, and directions in which it slides are pinned. That can leave one cell's modulus a fifth too high. The moduli are Voigt's averages, an upper bound. Neighbours are counted within 1.32 times the cation's usual distance to its three nearest anions, and their means are over the cations. The mean bond length averages each kind of bond's median. The formation energy is from the elements' crystals and molecules, whose runs had their own cutoff and k-meshes, with no correction. The electrons' responses are plain r²SCAN's. ε∞ is from our DFT code, by perturbation theory on a 3×3×3 mesh, with the cells as VASP had relaxed them. The ions' part of κ is VASP's, with Born charges from a finite field at one k-point. The spectrum is VASP's, of independent electrons on a 3×3×3 mesh, with the empty bands raised by HSE06's shift. Tauc's line is fitted where α is 30,000 to 200,000 per cm, and no gap is given where it ends well below the cells' lowest transitions. The index is at 633 nm, from our DFT code's ε∞, with that spectrum's dispersion.", "check_against_measurements": {"summary": "Against measurements on dense films and bulk glasses of oxides and oxynitrides, this method's mean error, and its root-mean-square error in a change, were: density 1% low and 5% (45 cases); Young's modulus 18% low and 21% (29 cases); index 1% high and 3% (34 cases); dielectric constant κ 3% low and 37% (76 cases); Tauc gap 13% low and 23% (31 cases, and 1 with no value). Over amorphous materials of all sorts, they were 1% high and 2% for 50 bond lengths, and 1% high and 13% for 53 coordination numbers. No formation energy or thermal conductivity was compared. Those cases had ε∞ from VASP's finite field at one k-point, so the index and κ with our DFT code's ε∞ haven't been compared with measurements.", "properties": {"density": {"bar": "met", "least_change_taken_as_resolved": "12%"}, "Young's modulus": {"bar": "missed, with an error in a change of 21% (23% among films), against a bar of 11% and 64% for predicting no change", "least_change_taken_as_resolved": "26%"}, "refractive index": {"bar": "missed, with an error in a change of 4.1% among films, against a bar of 3.5% and 19% for predicting no change", "least_change_taken_as_resolved": "7%"}, "dielectric constant κ": {"bar": "missed, with an error in a change of 37% (45% among films), against a bar of 15% and 90% for predicting no change", "least_change_taken_as_resolved": "57%"}, "mean bond length": {"bar": "missed, with an error in a change of 2.7% among films, against a bar of 2% and 22% for predicting no change", "least_change_taken_as_resolved": "4%"}, "mean coordination number": {"bar": "missed, with an error in a change of 13% (15% among films), against a bar of 10% and 69% for predicting no change", "least_change_taken_as_resolved": "17%"}}}, "atoms_in_the_cell": {"In": 14, "O": 63, "Sn": 21}, "density_g_per_cm3": 6.621, "youngs_modulus_gpa": 113.132, "mean_coordination": 5.857, "mean_bond_length_angstrom": 2.108, "formation_energy_ev_per_atom": -1.763, "static_dielectric_constant": 15.075, "refractive_index": 2.147, "tauc_gap_ev": 2.174, "bulk_modulus_gpa": 118.0, "shear_modulus_gpa": 42.207, "electronic_dielectric_constant": 4.342, "hse06_gap_between_levels_at_gamma_ev": 2.101, "failures": [], "structure_from_the_learned_potential": {"cubic_cell_side_angstrom": 10.882, "positions_angstrom": {"In": [[1.323, 5.604, 6.725], [4.528, 9.939, 10.576], [10.617, 5.933, 9.947], [4.312, 9.81, 3.269], [1.267, 8.387, 4.774], [1.878, 3.277, 10.006], [4.512, 6.021, 7.812], [3.95, 6.298, 0.039], [4.969, 3.677, 2.262], [2.143, 1.083, 7.586], [9.433, 5.587, 4.785], [7.347, 0.649, 9.066], [6.446, 3.804, 4.882], [7.464, 10.293, 1.005]], "O": [[3.087, 10.71, 1.113], [3.462, 5.465, 1.948], [2.326, 9.193, 3.193], [4.178, 3.703, 4.227], [2.621, 8.452, 6.527], [0.228, 10.483, 1.622], [8.811, 5.916, 0.494], [8.089, 6.987, 3.441], [3.548, 9.912, 8.711], [0.768, 4.318, 8.328], [3.494, 8.264, 0.598], [3.281, 5.677, 6.164], [9.197, 4.323, 9.185], [1.068, 9.553, 10.24], [1.669, 3.509, 2.929], [8.809, 9.358, 7.072], [2.461, 2.71, 6.116], [1.17, 4.916, 0.189], [5.878, 4.749, 6.694], [6.842, 5.715, 9.381], [8.892, 0.184, 10.483], [0.808, 10.259, 7.77], [6.031, 3.893, 0.536], [8.449, 8.436, 0.994], [5.986, 6.758, 0.805], [3.043, 7.013, 9.077], [10.337, 8.606, 3.352], [0.255, 10.251, 5.085], [5.757, 5.419, 3.491], [5.776, 0.868, 10.536], [0.635, 7.282, 1.14], [8.439, 6.158, 6.635], [5.982, 9.297, 2.145], [0.478, 1.778, 9.073], [10.368, 5.554, 2.852], [0.146, 1.754, 6.412], [8.346, 4.023, 4.073], [3.522, 0.21, 6.253], [0.142, 4.36, 5.53], [1.908, 6.379, 3.925], [6.553, 9.261, 10.147], [3.661, 2.78, 0.849], [9.125, 7.406, 9.282], [3.316, 2.056, 9.073], [4.08, 4.629, 9.545], [5.781, 1.958, 5.699], [1.966, 1.177, 3.945], [6.187, 10.705, 7.543], [5.534, 9.83, 5.069], [6.538, 2.52, 3.076], [8.919, 2.921, 0.921], [0.526, 7.12, 8.264], [4.617, 7.67, 3.845], [8.389, 0.401, 2.526], [10.277, 1.844, 3.527], [8.568, 3.462, 6.674], [6.852, 2.961, 9.111], [1.093, 1.889, 0.62], [4.312, 1.062, 3.153], [5.489, 7.791, 7.462], [8.664, 0.386, 5.131], [10.788, 7.077, 5.775], [8.985, 1.156, 7.921]], "Sn": [[9.565, 7.62, 7.351], [10.052, 10.846, 6.668], [8.497, 2.48, 2.786], [10.866, 0.446, 10.61], [4.968, 2.776, 10.033], [1.381, 5.368, 2.185], [2.494, 1.565, 2.026], [7.86, 4.186, 10.752], [6.263, 7.307, 2.743], [10.092, 10.629, 3.41], [6.835, 0.279, 5.732], [10.12, 2.935, 7.826], [1.737, 9.06, 1.263], [7.525, 4.697, 7.774], [0.865, 2.709, 4.682], [9.602, 7.245, 2.081], [1.927, 8.658, 8.508], [3.816, 5.829, 4.206], [3.84, 1.778, 4.994], [7.444, 7.429, 10.385], [4.537, 9.41, 6.907]]}}, "structure_relaxed_by_dft": {"cubic_cell_side_angstrom": 10.861, "positions_angstrom": {"In": [[1.328, 5.603, 6.714], [4.511, 9.928, 10.552], [10.599, 5.931, 9.936], [4.301, 9.792, 3.276], [1.27, 8.368, 4.761], [1.892, 3.284, 9.971], [4.513, 6.001, 7.815], [3.943, 6.283, 0.049], [4.962, 3.651, 2.268], [2.15, 1.061, 7.574], [9.416, 5.582, 4.778], [7.339, 0.646, 9.054], [6.461, 3.793, 4.884], [7.435, 10.277, 1.007]], "O": [[3.068, 10.703, 1.092], [3.458, 5.458, 1.956], [2.324, 9.171, 3.178], [4.164, 3.696, 4.23], [2.622, 8.419, 6.514], [0.241, 10.486, 1.622], [8.789, 5.898, 0.498], [8.078, 6.991, 3.453], [3.538, 9.896, 8.684], [0.766, 4.314, 8.311], [3.488, 8.251, 0.593], [3.287, 5.659, 6.165], [9.18, 4.316, 9.16], [1.058, 9.543, 10.214], [1.664, 3.507, 2.927], [8.777, 9.344, 7.04], [2.461, 2.701, 6.12], [1.176, 4.912, 0.187], [5.861, 4.743, 6.681], [6.802, 5.713, 9.361], [8.879, 0.173, 10.459], [0.8, 10.222, 7.746], [6.024, 3.884, 0.544], [8.426, 8.422, 0.985], [5.972, 6.746, 0.815], [3.029, 6.989, 9.062], [10.318, 8.595, 3.332], [0.265, 10.23, 5.074], [5.761, 5.401, 3.488], [5.772, 0.872, 10.536], [0.629, 7.273, 1.126], [8.418, 6.146, 6.635], [5.974, 9.274, 2.159], [0.478, 1.77, 9.042], [10.35, 5.546, 2.842], [0.14, 1.751, 6.385], [8.343, 4.026, 4.032], [3.517, 0.193, 6.221], [0.137, 4.353, 5.536], [1.899, 6.358, 3.934], [6.527, 9.249, 10.121], [3.651, 2.776, 0.845], [9.09, 7.404, 9.261], [3.324, 2.028, 9.055], [4.057, 4.605, 9.535], [5.774, 1.956, 5.702], [1.957, 1.17, 3.934], [6.176, 10.682, 7.538], [5.552, 9.795, 5.057], [6.532, 2.494, 3.08], [8.897, 2.894, 0.897], [0.515, 7.11, 8.254], [4.6, 7.653, 3.869], [8.381, 0.397, 2.514], [10.264, 1.847, 3.511], [8.539, 3.457, 6.637], [6.836, 2.957, 9.086], [1.078, 1.913, 0.61], [4.305, 1.06, 3.143], [5.49, 7.773, 7.468], [8.653, 0.382, 5.111], [10.754, 7.073, 5.761], [8.964, 1.161, 7.898]], "Sn": [[9.538, 7.612, 7.336], [10.036, 10.825, 6.651], [8.486, 2.469, 2.77], [10.845, 0.455, 10.586], [4.961, 2.763, 10.019], [1.381, 5.361, 2.181], [2.475, 1.566, 2.014], [7.843, 4.179, 10.728], [6.246, 7.29, 2.758], [10.083, 10.615, 3.401], [6.83, 0.278, 5.731], [10.102, 2.935, 7.789], [1.73, 9.046, 1.253], [7.505, 4.683, 7.762], [0.866, 2.71, 4.676], [9.579, 7.234, 2.072], [1.922, 8.635, 8.492], [3.813, 5.809, 4.209], [3.836, 1.777, 4.985], [7.413, 7.422, 10.361], [4.534, 9.379, 6.886]]}}, "run_times": ["melt and quench on the learned potential PET-MAD-S 1.6, 4 runs (98 atoms): 6,487 to 17,999 s each on 4 vCPUs (AMD EPYC).", "melt and quench on the learned potential PET-MAD-S 1.6, 2 runs (103 atoms): 4,149 to 4,386 s each on 16 vCPUs (AMD EPYC, Intel Xeon).", "r²SCAN response to a field in our DFT code, 4 runs (98 to 103 atoms): 29 to 35 s each on one H100."]}